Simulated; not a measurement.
{"formula": "C4H6MnO5", "space_group": "Pna2_1", "property": "Bader charges", "method": {"name": "r²SCAN+U+rVV10 (U = 1.7 eV on Mn), with Bader's analysis of the density", "program": "our DFT code", "known_error": "In our tests on over 100 crystals, our DFT code's and VASP's mean charges of an element differed by 0.01 e in the median, and by about 0.3 e at most, in perchlorates, where our DFT code's match a calculation with all the electrons."}, "notes": ["Sites are numbered by element in the order of the structure's list, and are given only where an element's atoms differ by 0.05 e or more.", "A Bader charge is not an oxidation state: in a salt it's usually smaller, and in an alloy it also counts how the atoms share the space.", "Our own script averages the atoms' charges, and gives any maximum of the density on a bond between two like atoms of a non-metal or metalloid to those atoms.", "The remaining notes are on the crystal's structure and ground state.", "In our tests on oxides of divalent Mn or Ni, the gap in r²SCAN with a U was mostly too narrow, by up to 1.8 eV.", "r²SCAN+U+rVV10 can choose the wrong magnetic order, or give one to a crystal that really has none."], "values": {"mean_charges_e": {"Mn": 1.6, "H": 0.25, "C": 0.84, "O": -1.3}, "charges_of_unlike_sites_e": {"H1": 0.07, "H2": 0.05, "H3": 0.64, "H4": 0.05, "H5": 0.04, "H6": 0.65, "C1": 1.67, "C2": 0.01, "C3": -0.03, "C4": 1.73}, "mean_basin_volumes_Å3": {"Mn": 10.5, "H": 4.8, "C": 7.0, "O": 16.7}}, "structure": {"cell": {"a": 8.054, "b": 8.24, "c": 9.45}, "sites": [["Mn", "4a", 0.2172, 0.2177, 0], ["H", "4a", -0.0042, 0.3563, 0.2389], ["H", "4a", 0.0302, 0.7528, 0.9839], ["H", "4a", 0.0027, 0.0441, 0.1573], ["H", "4a", 0.1566, 0.1815, 0.405], ["H", "4a", 0.1606, 0.3404, 0.5316], ["H", "4a", 0.1818, -0.0011, 0.2177], ["C", "4a", 0.0345, 0.4484, 0.8824], ["C", "4a", 0.0668, 0.4128, 0.3239], ["C", "4a", 0.0902, 0.2876, 0.4443], ["C", "4a", 0.2375, 0.4595, 0.2661], ["O", "4a", 0.029, 0.6507, 0.4713], ["O", "4a", 0.1205, 0.032, 0.1329], ["O", "4a", 0.1794, 0.0715, 0.82], ["O", "4a", 0.1855, 0.4354, 0.8515], ["O", "4a", 0.2052, 0.8752, 0.6648]], "relaxed_in": "r²SCAN+U+rVV10 (U = 1.7 eV on Mn)", "starting_structure": "a measured one from the Crystallography Open Database"}, "ground_state": {"method": "r²SCAN+U+rVV10", "program": "our DFT code", "energy_above_hull_meV_per_atom": 92, "magnetic_order": "antiferromagnetic"}, "notes_on_the_results": {"notes": ["The basins leave out 4% of the cell, where the density is under 0.001 electrons per bohr³."]}, "run_times": {"this_property": ["Our DFT code, r²SCAN+U+rVV10 single point with Bader charges (64 atoms, 72 k-points, spin-polarised): 2.9 min on 16 vCPUs (AMD EPYC)."]}}